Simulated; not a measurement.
{"formula": "Sr2NdTaO6", "space_group": "P2_1/c", "property": "Seebeck coefficient against doping and temperature", "of": {"carriers": "electrons"}, "method": {"name": "Boltzmann equation at a constant relaxation time, on HSE06's bands without spin–orbit coupling, as our own script fitted them to its levels and r²SCAN's", "program": "Our DFT code and BoltzTraP2 26.3.1", "known_error": "In our only tests with gaps over 1 eV in r²SCAN, on three oxides and TiCoSb, whose gaps reach 2.2 eV, it fell short of all 14 measured coefficients, typically by a third. Those tests were with spin–orbit coupling."}, "notes": ["BoltzTraP2 interpolated the bands from 219 k-points that symmetry leaves distinct, and misses further points near the edges by about 3 meV.", "Each mass is that of one parabolic band with as many electrons and the same conductivity or Seebeck coefficient.", "The values without an axis are for grains of all orientations side by side. In so low a symmetry the axes are the conductivity's principal ones, which are found anew at each doping and temperature.", "While one sign of carrier conducts, the coefficient depends on how the relaxation time changes with energy, and not on its length. The second set of values has scattering in proportion to the density of states, which in doped crystals missed measurements by more, nearly always falling short, and sometimes had the wrong sign.", "Doping only moves the Fermi level in the static crystal's bands, which is crude at 10²¹ per cm³. Phonon drag and polarons are left out, and whether the crystal can be so doped or so heated isn't calculated.", "The remaining notes are on the crystal's structure and ground state.", "Nd is calculated as trivalent, with its 4f electrons held in the core, so their moment and levels are left out. Its PAW file is pslibrary's, regenerated with an added f projector that was set by agreement with VASP.", "The gap in r²SCAN is usually too narrow, but the 4f levels that are left out, above all Pr's and Tb's, can really lie inside a wide gap, and make the real one narrower still.", "The ground state's values with spin–orbit coupling are our DFT code's without it, plus the changes that VASP finds in r²SCAN, since our DFT code can't add it with our PAW files that hold 4f electrons in the core."], "caution": "Some of these results are doubtful; see the notes after them.", "structure": {"cell": {"a": 5.871, "b": 6.015, "c": 10.203, "beta": 124.82}, "sites": [["Sr", "4e", 0.2604, 0.0443, 0.7487], ["Nd", "2a", 0, 0, 0], ["Ta", "2d", 0.5, 0, 0.5], ["O", "4e", 0.1772, 0.0352, 0.2722], ["O", "4e", 0.2735, 0.6863, 0.0469], ["O", "4e", 0.3732, 0.2729, 0.555]], "relaxed_in": "r²SCAN", "starting_structure": "a measured one from the Crystallography Open Database"}, "values": {"net_doping_per_cm3": [1e+18, 1e+19, 1e+20, 1e+21], "seebeck_coefficient_microvolt_per_K": {"300 K": [-456, -263, -109, -80], "600 K": [-599, -404, -235, -128], "900 K": [-702, -505, -318, -164]}, "seebeck_coefficient_with_scattering_by_density_of_states_microvolt_per_K": {"300 K": [-398, -207, -48, -31], "600 K": [-492, -295, -114, -46], "900 K": [-566, -369, -182, -74]}, "seebeck_coefficient_by_axis_microvolt_per_K": {"best conducting": {"300 K": [-453, -260, -104, -82], "600 K": [-594, -398, -230, -130], "900 K": [-699, -502, -316, -165]}, "second": {"300 K": [-457, -264, -115, -77], "600 K": [-608, -412, -241, -126], "900 K": [-706, -508, -320, -161]}, "third": {"300 K": [-460, -266, -108, -81], "600 K": [-598, -403, -233, -129], "900 K": [-701, -504, -318, -165]}}, "conductivity_over_relaxation_time_1e18_per_ohm_m_s": {"300 K": [0.037, 0.36, 3.3, 27], "600 K": [0.032, 0.32, 3.0, 26], "900 K": [0.029, 0.29, 2.8, 25]}, "conductivity_over_relaxation_time_by_axis_1e18_per_ohm_m_s": {"best conducting": {"300 K": [0.043, 0.42, 3.8, 29], "600 K": [0.036, 0.36, 3.4, 28], "900 K": [0.032, 0.31, 3.1, 28]}, "second": {"300 K": [0.034, 0.34, 3.2, 29], "600 K": [0.031, 0.31, 3.0, 27], "900 K": [0.029, 0.29, 2.8, 26]}, "third": {"300 K": [0.033, 0.33, 3.0, 24], "600 K": [0.029, 0.29, 2.7, 23], "900 K": [0.026, 0.26, 2.5, 23]}}, "fermi_level_above_the_conduction_band_bottom_eV": {"300 K": [-0.07, -0.01, 0.09, 0.26], "600 K": [-0.21, -0.09, 0.05, 0.24], "900 K": [-0.39, -0.21, -0.02, 0.21]}, "conductivity_mass_in_electron_masses": {"300 K": [0.77, 0.78, 0.85, 1.0], "600 K": [0.88, 0.88, 0.93, 1.1], "900 K": [0.98, 0.99, 1.0, 1.1]}, "seebeck_mass_in_electron_masses": {"300 K": [0.75, 0.76, 0.86, 2.8], "600 K": [1.1, 1.2, 1.4, 2.5], "900 K": [1.7, 1.7, 1.8, 2.3]}, "highest_power_factor_over_relaxation_time_1e10_W_per_m_K2_s": {"300 K": 17, "600 K": 43, "900 K": 68}, "doping_at_that_power_factor_per_cm3": {"300 K": 1e+21, "600 K": 1e+21, "900 K": 1e+21}, "seebeck_coefficient_at_that_power_factor_microvolt_per_K": {"300 K": -82, "600 K": -128, "900 K": -164}, "with_a_coefficient_of_at_least_100_microvolt_per_K": {"highest_power_factor_over_relaxation_time_1e10_W_per_m_K2_s": {"300 K": 4.2}, "doping_at_that_power_factor_per_cm3": {"300 K": 1e+20}, "seebeck_coefficient_at_that_power_factor_microvolt_per_K": {"300 K": -101}}, "gap_of_these_bands_eV": 5.29}, "ground_state": {"method": "r²SCAN", "program": "our DFT code", "energy_above_hull_meV_per_atom": 0, "magnetic_order_without_4f_moments": "none"}, "notes_on_the_results": {"notes": ["The bands are r²SCAN's, corrected by a fit to HSE06's own levels at 48 k-points. Near the edges the fit misses a point that is left out of it by about 3 meV, on average.", "The bands have a gap of 5.29 eV, against a gap of 4.25 eV in r²SCAN. The 4f electrons of Nd are held in the core. That leaves out their moments, which would scatter the carriers, and their levels, which may lie in the gap and trap them.", "Within 0.3 eV of their bottom, the conduction bands have minima at Γ (one valley), at Γ (one valley, 0.17 eV higher) and at the zone-boundary point k = (0.5, 0.5, −0.5) (one valley, 0.23 eV higher). Here k is in the reciprocal axes of the conventional cell. Valleys with a barrier of under 15 meV between them count as one.", "These bands leave out spin–orbit coupling, which our DFT code can't give with the PAW files that we made to hold 4f in the core. It would change the coefficient wherever it splits or moves a band's edge. In VASP's r²SCAN, the bands have a gap of 4.19 eV with it, and a gap of 4.25 eV without.", "The highest power factor is sought among the dopings of 10¹⁷ to 10²¹ per cm³ that give the coefficient the carriers' own sign, and leave the Fermi level within 0.5 eV of the gap. At 600 and 900 K it is still rising at one of those limits. At 300 K its coefficient is under 100 μV/K in size, so the carriers' own conduction of heat would leave a poor thermoelectric."]}, "run_times": {"this_property": ["Our DFT code, r²SCAN single point with band energies, 3 runs (20 atoms, 36 k-points): from 16 s (bands at 45 k-points) to 20 s (bands at 100 k-points) on 16 vCPUs (Intel Xeon), summing to 54 s.", "Our DFT code, r²SCAN single point with band energies, 2 runs (20 atoms, 36 k-points): 17 s (bands at 8 k-points) and 18 s (bands at 21 k-points) on 4 vCPUs (Intel Xeon).", "Gaussian-process model of a hybrid's correction to the bands, 3 runs: 1 to 2 s each on 4 vCPUs (AMD EPYC), summing to 5 s.", "Our DFT code, HSE06 single point with band energies, 2 runs (20 atoms, 18 k-points, light settings): 3.0 min (bands at 18 k-points) and 3.2 min (bands at 22 k-points) on 16 vCPUs (Intel Xeon).", "BoltzTraP2, band interpolation and Boltzmann transport (20 atoms, 24 bands, 219 irreducible k-points): 6 s on 4 vCPUs (AMD EPYC).", "BoltzTraP2, band interpolation and search for valleys (20 atoms, 24 bands, 219 irreducible k-points): 3 s on 4 vCPUs (AMD EPYC).", "Together these used 1.9 vCPU-hours."]}}